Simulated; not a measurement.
{"step": "N2H4* → 2 NH2*", "covered_by": "CO*, 8 in the cell, or 7.1 a nm²", "face": "Mo(110)", "about": "Part of a network of reactions for the thermal atomic layer deposition of Mo on itself. The slab was cut from the crystal at rev-vdW-DF2's lattice (a = 3.149 Å), and is 6.7 Å thick, with its lowest 50% of atoms held. In rev-vdW-DF2's tests of this slab with Cl, CO and an adatom, a finer k-mesh than the energies' moved an energy of adsorption by up to 0.03 eV (1.5%), a wider cell (where the site was the same) by 0.02 eV (0.8%), and more held layers by 0.02 eV (0.9%), where the percentages are of those energies' mean size. ", "method": "Plane-wave PAW DFT in our DFT code. rev-vdW-DF2 made the structures and vibrations, from starts that learned potentials proposed, and r²SCAN+rVV10, optB88-vdW and RPBE are single points on those structures. optB88-vdW is close kin to rev-vdW-DF2, so their agreement shows little. RPBE has no dispersion, so it binds large fragments too weakly, to the slab and to each other. A star marks what is adsorbed. Energies are electronic, with no zero-point energy unless they say so. PET-MAD ran with D3 dispersion. The slab is Mo64, with its lowest 32 atoms held, in a cell of 1.12 nm² by 22.5 Å, with a dipole correction. Its k-mesh is 2×2 shifted for structures and 3×3 for energies, which are extrapolated from a Gaussian smearing of 0.2 eV. Each energy had a search for lower electronic states. rev-vdW-DF2's also tested for a magnet, and the other methods have spin only where it found one. In a bond or a structure the slab's atoms are marked (s) and the layer's (l), and z is from the slab's highest atom under the layer alone. Atoms count as bonded within 1.22 times the sum of their covalent radii plus 0.1 Å, and hollows of different stacking aren't told apart. Wavenumbers are with the slab held still, so by the reduced mass the stretch of a bond to one of its atoms is too low, by up to about half where that atom is much the lighter. The layer is held still too, so the stretch of a heavy atom's bond to one of its light atoms can be several times too low. The layer's copies are spectators, and whatever the equation names is added to them. Every structure has that same count, which stay whole on the slab but are arranged anew, and its energy is taken against the layer alone, as its own search arranged it, which needn't be the lowest way. What is added can squeeze the spectators into the rest of a small cell, which can cost more than on a wide face at this coverage. Only a metal atom that is added, bare or in a complex, may bond to spectators, and not if one of its ligands is their like. Any other bond to one counts as another species, and so as another step. Whether such a layer would form, or last at a process's temperature, isn't tested here. Each reactant and product is at its lowest found, in a cell of its own with the whole layer.", "the_layer_alone_in_rev-vdW-DF2": {"copies_by_their_bonds": {"C to 3 Mo": 8}}, "search": "The learned potential PET-MAD began 18 scans and 40 guesses with the bonds half made, tried tops in 112 further arrangements of the spectators, and refined the lowest. DFT tried 3 of its lowest paths, and a lower one may exist. Moves between sites, of the spectators too, are taken to be faster than the step.", "known_errors": ["Against 15 barriers of small molecules on Ru, Rh, Ir and NiAl, derived from measurements (three are those of functionals that match molecular beams, one of them RPBE), the mean absolute error was 0.41 eV (46% of the mean size) in rev-vdW-DF2, 0.50 (55%) in r²SCAN+rVV10, 0.35 (39%) in optB88-vdW and 0.16 (18%) in RPBE. On average rev-vdW-DF2 put the 7 from the gas 0.56 eV (77%) too low, the 5 splittings on the surface 0.29 eV (31%) too low and the 3 recombinations 0.28 eV (22%) too high. In rev-vdW-DF2, 29 differences between them of over 0.2 eV (0.87 on average) were 58% off, and 86% had the right sign. So rev-vdW-DF2 missed our pass mark (0.2 eV and 25%, with differences under 50% off and 85% right in sign). RPBE met it. Trends between faces are barely tested. No measured case had a halogen, a precursor or a large ligand, or was on Mo or a silicide.", "That check is of clean faces. Among spectators only two values were checked, water's binding among O on Ru and CO's barrier to burning among O on Rh (with 0.44 of a layer, against the measured 0.5), and the mean absolute error was 0.18 eV (20% of the mean size) in rev-vdW-DF2, 0.33 (37%) in r²SCAN+rVV10, 0.18 (21%) in optB88-vdW and 0.27 (30%) in RPBE. These are too few for a pass.", "A lower arrangement may exist. A fragment that is no step's reactant has seldom had such a start.", "Of 161 random states and tops on covered faces, a search twice as long from another seed found one lower by over 0.1 eV for 29 (18%), by 1.12 eV at most, and only a higher one for 25. It found one for 1 of the 2 that had none.", "In 14 random cases with no spin in the narrower cells, VASP's r²SCAN+rVV10 gave the saddles' heights over their two ends within 0.008 eV of this program's on average (1.0% of their mean size), and 0.04 eV at worst."], "outcome": "The top is a saddle that was converged on DFT's forces, with a negative curvature along its mode. DFT relaxations from its two sides gave the structures before and after it. Those could stop at 0.05 eV/Å, so either may be a shelf and no true minimum.", "top_above_the_reactants_eV": {"covered": {"rev-vdW-DF2": 0.66, "r²SCAN+rVV10": 0.91, "optB88-vdW": 0.56, "RPBE": 0.48, "range": "0.43 eV, 66% of their mean size (0.35 eV without RPBE)"}, "clean": {"rev-vdW-DF2": 0.28, "r²SCAN+rVV10": 0.39, "optB88-vdW": 0.24, "RPBE": 0.27}}, "top_above_the_free_molecule_eV": {"covered": {"rev-vdW-DF2": -1.63, "r²SCAN+rVV10": -1.65, "optB88-vdW": -1.78, "RPBE": -0.63, "range": "1.15 eV, 81% of their mean size (0.15 eV without RPBE)", "signs": "agree"}, "clean": {"rev-vdW-DF2": -1.45, "r²SCAN+rVV10": -1.49, "optB88-vdW": -1.47, "RPBE": -0.64}}, "top_above_the_products_eV": {"covered": {"rev-vdW-DF2": 2.73, "r²SCAN+rVV10": 3.12, "optB88-vdW": 2.86, "RPBE": 2.73, "range": "0.39 eV, 14% of their mean size (0.39 eV without RPBE)"}, "clean": {"rev-vdW-DF2": 2.93, "r²SCAN+rVV10": 3.17, "optB88-vdW": 2.94, "RPBE": 2.84}}, "reaction_energy_eV": {"covered": {"rev-vdW-DF2": -2.07, "r²SCAN+rVV10": -2.21, "optB88-vdW": -2.3, "RPBE": -2.25, "range": "0.23 eV, 10% of their mean size (0.23 eV without RPBE)", "signs": "agree"}, "clean": {"rev-vdW-DF2": -2.65, "r²SCAN+rVV10": -2.78, "optB88-vdW": -2.7, "RPBE": -2.57}}, "rise_of_the_top_from_the_clean_face_eV": {"rev-vdW-DF2": -0.18, "r²SCAN+rVV10": -0.16, "optB88-vdW": -0.31, "RPBE": 0.02, "range": "0.33 eV, 197% of their mean size (0.15 eV without RPBE)", "signs": "too near zero to tell"}, "rates": {"about": "By transition-state theory, at kT/h over the highest in free energy of the top and the two sides, with no tunnelling, diffusion or count of equivalent paths. Where two fragments meet, a constant is per site, and is to be multiplied by both coverages. The adsorbate's atoms vibrate harmonically on a rigid slab, with imaginary modes and those under 50 cm⁻¹ raised to that, which understates the entropy of what is loosely bound. They leave out the layer's own vibrations and the entropy of its arrangements.", "°C": [200, 300, 400], "forward": {"rev-vdW-DF2_zero_point_change_to_the_top_eV": -0.14, "rev-vdW-DF2_prefactor_over_the_top_at_300_°C_per_s": "1.5e+13", "log10_rate_constant_per_s": {"rev-vdW-DF2": [7.5, 8.6, 9.3], "r²SCAN+rVV10": [4.9, 6.4, 7.5], "optB88-vdW": [8.6, 9.4, 10.1], "RPBE": [9.4, 10.2, 10.7], "range": [4.5, 3.8, 3.2], "range_without_RPBE": [3.7, 3.0, 2.6]}}, "backward": {"rev-vdW-DF2_zero_point_change_to_the_top_eV": -0.03, "rev-vdW-DF2_prefactor_over_the_top_at_300_°C_per_s": "1.6e+13", "log10_rate_constant_per_s": {"rev-vdW-DF2": [-15.7, -10.6, -7.0], "r²SCAN+rVV10": [-19.8, -14.0, -9.9], "optB88-vdW": [-17.1, -11.7, -8.0], "RPBE": [-15.6, -10.6, -7.0], "range": [4.2, 3.4, 2.9], "range_without_RPBE": [4.1, 3.4, 2.9]}}, "from_the_gas": {"about": "Of an ideal gas that is trapped at every collision, and then either leaves or takes this step, on 15 sites a nm². It assumes a free way to where the path begins, which may be a ready hole in the layer, so the real chance may be orders of magnitude lower.", "collisions_per_site_and_s_at_10_Pa": [14000.0, 13000.0, 12000.0], "log10_chance_per_collision_if_the_way_in_is_free": {"rev-vdW-DF2": [0.0, 0.0, 0.0], "r²SCAN+rVV10": [0.0, 0.0, 0.0], "optB88-vdW": [0.0, 0.0, 0.0], "RPBE": [0.0, 0.0, -0.1], "range": [0.0, 0.0, 0.1], "range_without_RPBE": [0.0, 0.0, 0.0]}}}, "in_rev-vdW-DF2": {"apart": {"N2H4*": "N to 1 Mo (×2)", "NH2*": "N to 2 Mo"}, "along_the_path": {"before": {"eV_against_the_top_on_the_structures_mesh": -0.6, "parting_N1–N4_Å": 1.47, "bonded": "N to 1 Mo (×2)"}, "top": {"eV_against_the_top_on_the_structures_mesh": 0.0, "parting_N1–N4_Å": 1.91, "bonded": "N to 1 Mo (×2)"}, "after": {"eV_against_the_top_on_the_structures_mesh": -2.44, "parting_N1–N4_Å": 2.9, "bonded": "N to 2 Mo (×2)"}}, "at_the_top": {"bonds_to_the_slab_Å": {"N1–Mo(s)": [2.12], "N4–Mo(s)": [2.12]}, "own_bonds_Å": {"N1–H2": 1.03, "N1–H3": 1.02, "N4–H5": 1.03, "N4–H6": 1.03}, "bader_charge_e": -0.14, "bader_charges_e": {"N1": -0.88, "H2": 0.41, "H3": 0.4, "N4": -0.89, "H5": 0.42, "H6": 0.4}, "work_function_eV": {"the_layer_alone": 6.35, "with_it": 5.61}, "wavenumbers_cm-1": "489i 140 161 193 413 423 546 574 768 796 877 913 1454 1482 3289 3302 3405 3430", "to_the_nearest_spectators_Å": ["H5–O(l) 2.15", "H2–O(l) 2.35", "H3–C(l) 2.64"], "structure_Å": "N1 0.00 0.00 2.06; H2 0.84 -0.08 2.66; H3 -0.81 -0.35 2.58; N4 -0.45 1.86 2.03; H5 0.35 2.26 2.53; H6 -1.28 1.87 2.63; Mo(s) 0.22 -0.45 0.00; Mo(s) -0.70 2.15 -0.05; O(l) 2.28 3.21 2.40; O(l) 2.23 -1.96 2.61; C(l) -3.30 -0.22 1.70"}}, "doubts": ["The barrier to getting through the layer from the gas has no estimate here, and may be what limits this step."], "run_times": ["a search for a fragment's layers with the learned potential PET-MAD (104 atoms): 2,762 s on 16 vCPUs (AMD EPYC).", "anneals by molecular dynamics, and relaxations with a learned potential, and not DFT (80 atoms): 121 s on one shared H100.", "relaxations with a learned potential, and not DFT (80 atoms): 1 s on one shared H100.", "rev-vdW-DF2 relaxation of a slab in our DFT code, 4 runs (80 atoms): 62 to 118 s each on 16 vCPUs (AMD EPYC).", "rev-vdW-DF2 single point on a slab in our DFT code, with a search for lower electronic states, 3 runs (80 to 86 atoms): 67 to 294 s each on 16 vCPUs (AMD EPYC, Intel Xeon).", "a search for a fragment's poses with the learned potential PET-MAD (70 atoms): 176 s on 16 vCPUs (AMD EPYC).", "a search for a step's saddles with the learned potential PET-MAD, 2 runs (70 to 86 atoms): 758 to 1,545 s each on 16 vCPUs (AMD EPYC, Intel Xeon).", "a search for a fragment's poses among spectators with the learned potential PET-MAD (86 atoms): 462 s on 16 vCPUs (AMD EPYC).", "rev-vdW-DF2 search for a saddle and its ends in our DFT code, with the learned potential PET-MAD choosing the steps (86 atoms): 2,317 s on 16 vCPUs (Intel Xeon).", "r²SCAN+rVV10 single point on a slab in our DFT code, with a search for lower electronic states, 2 runs (80 to 86 atoms): 118 to 595 s each on 16 vCPUs (AMD EPYC, Intel Xeon).", "optB88-vdW single point on a slab in our DFT code, with a search for lower electronic states, 2 runs (80 to 86 atoms): 43 to 51 s each on 16 vCPUs (AMD EPYC).", "RPBE single point on a slab in our DFT code, with a search for lower electronic states, 2 runs (80 to 86 atoms): 37 to 86 s each on 16 vCPUs (AMD EPYC, Intel Xeon).", "rev-vdW-DF2 force constants of an adsorbate by finite differences in our DFT code (86 atoms): 588 s on 16 vCPUs (AMD EPYC)."]}